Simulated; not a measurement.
{"film": "amorphous InGaZnO₄", "defect": "one added Cl", "series": "Added Cl atoms in amorphous InGaZnO₄, from site to site", "method": "Plane-wave PAW DFT in our DFT code, at the one k-point (¼, ¼, ¼) and at the film's own fixed lattice. r²SCAN found the structures, with the middle of a smooth cutoff at 330 eV in the searches and then at 540 eV. HSE06, DD-PBE0 and HISS are single points at those structures, at 510 eV. DD-PBE0 has 1/ε∞ = 0.276 of exact exchange, by the film's calculated ε∞, and HISS is a double range-separated hybrid. An even number of electrons was relaxed without spin, and then tested for a lower magnetic state in r²SCAN, but not in the hybrids. \"HSE06, relaxed\" is no single point, but has each structure converged again in HSE06. At each charge DFT relaxed starting structures about the site. Where a first round of those gave a form of the wanted sort, with an even number of electrons, a learned potential proposed more. The lowest form of that sort was taken, which needn't be the lowest in the cell. Where hops were searched, it then settled, step by step, into any lower minimum that it reaches with its charge kept, either over less than 0.2 eV or, if that minimum is no hop away, by a way no higher than its lowest hop. The film wasn't annealed about it. Only the ion Cl⁻ was searched, between the film's atoms or in the place of an O that it pushes out. The first starts lay within about 3.5 Å of the chosen O, and were followed wherever they relaxed to. A formation energy has the Fermi level at the same method's conduction edge, counts Cl from ½Cl₂ at rest, and has Kumagai and Oba's correction for a charge's images. The edges are from a 2×2×2 mesh through Γ. Electrons that spread over more than a quarter of the atoms are the band's, and give no value. Atoms' charges and spins, lengths and harmonic wavenumbers are r²SCAN's, the last with all but the defect's own atoms held. A free energy adds the ideal gases, those atoms' modes and an O₂'s spin states, less the chosen O's three modes for each O of the film that those atoms include or replace, and no other change in the film's vibrations or edges. To see whether the glass itself had relaxed, each of r²SCAN's forms was undone and relaxed, which can miss a gain. A form one hop away wasn't, and may include one. It's the end of a hop that was recorded, and others may end lower. In, Ga and Zn count as bonded to O, F or N within 2.65, 2.35 and 2.5 Å, and to Cl within 0.35 more. Two anions are bonded within 2.1 Å, or 2.3 with Cl. A metal's count of O leaves out an added O₂. Its bond to O is broken or made if it passes that length by 0.15 Å on both sides. Coordinates are in Å from the middle of the defect's anions, or from the O that has most of a lone hole, as are a form's distances to the chosen site and to other forms. The film's change leaves out any atom that is added or taken out, with its bonds.", "film's_making": "The film is modelled by 8 cubic, periodic and stoichiometric cells of 168 atoms, with no surface and no hydrogen of their own. A learned potential cooled each from a melt, at 10 K/ps from 1,900 to 700 K, at no pressure. r²SCAN relaxed the cells to zero pressure, though a cube keeps a shear stress of about 1 GPa, and aged them: it put a vacancy (neutral, and +2) or a proton at each O, or a hydride beside each metal atom, relaxed, undid that and relaxed again, and kept any form that was over 0.04 eV lower with no O–O or metal–metal bond. A wider search can still find lower ones. A sputtered or ALD film isn't made so, and its structure may differ.", "known_errors": "At 30 sites of ten such defects in three compositions, r²SCAN's search was repeated with up to twice the starts and other random shakes. Of their 55 forms, 51 kept their energy within 0.05 eV. The other four differed by 0.3 to 0.5 eV (20 to 35% of r²SCAN's mean gap), two each way, so a search can miss a lower form. In cells four times as large, relaxed again in r²SCAN at the lower cutoff and with no new search, 55 formation energies moved by 0.13 eV, and 39 levels by 0.12 (root mean squares; both about 9% of that gap). Those of charged added O, of two holes and of two trapped electrons moved by up to 0.5. At the same structures, 16 r²SCAN levels differed in VASP by 0.04 eV, and 47 formation energies by 0.08 (root mean squares; 3 and 6% of that gap).", "lab_check": "No energy or level of this defect in an amorphous film was compared with a measurement, so those and their trends with composition are unchecked. In crystals, the enthalpies of making ZnCl₂, GaCl₃ and InCl₃ from their metals' oxides and Cl₂, with O₂ given off, were compared with measured ones, at 298 K and with r²SCAN's harmonic modes. HSE06's were 0.06 eV off for each Cl (a root mean square; 25% of these small enthalpies), within our bar of 0.2 eV, r²SCAN's 28%, DD-PBE0's 24% and HISS's 9%. HSE06's changes between metals were off by 12% of the measured changes, within our bar of 50%. None has dispersion, which would lower these open crystals, so errors may cancel there. HSE06's gap of amorphous InGaZnO₄ is 21% under measured ones, and DD-PBE0's and HISS's are 8 to 9% over.", "cell": {"atoms": "In24 Ga24 Zn24 O96", "side_Å": 12.93, "film's_density_g/cm³": 5.84}, "site": "cell 1, site 81, an O that was chosen at random, apart from its cell's others", "cell's_gap_eV": {"r²SCAN": 1.29, "HSE06": 2.4, "DD-PBE0": 3.35, "HISS": 3.29, "HSE06, relaxed": 2.44}, "calculated_static_permittivity_in_the_correction": 13.1, "charges": [{"charge": "−1", "starting_structures": "45", "it_is": "a chloride ion", "its_anions": [{"atom": "Cl", "its_metals_(and_how_many_O_each_has)": "Zn at 2.30 Å (3 O), Zn at 2.51 Å (4 O), Zn at 2.68 Å (4 O)", "Bader_charge_e": -0.68}], "from_the_chosen_site_Å": 4.28, "film's_change": {"furthest_move": "O by 0.97 Å", "move_over_0.5_Å": "4 O", "bonds_broken": "1 In–O and 1 Ga–O", "bonds_made": "1 In–O and 1 Zn–O"}, "atoms_within_3.5_Å_xyz": "Cl 0.00 0.00 0.00; Zn -0.38 0.40 -2.23; Zn -0.85 1.46 1.86; Zn 1.22 -2.38 -0.20; O -0.75 -0.57 2.55; Ga 1.10 -1.03 2.39; O 2.31 -1.42 1.01; Zn 1.19 2.69 -0.44; O -2.04 1.26 -1.77; O 0.84 1.89 -2.24; O -0.39 -2.88 -1.19; O -0.22 3.03 0.87; O 2.90 1.57 -0.51; O -3.02 -1.49 0.37; Ga -2.24 -1.56 2.02; O 1.89 0.58 2.77; O 0.09 -1.15 -3.25; O -2.73 1.81 1.09", "its_own_atoms'_wavenumbers_cm⁻¹": [302, 186, 117], "formation_energy_eV": {"r²SCAN": -0.48, "HSE06": -0.3, "DD-PBE0": -0.75, "HISS": -0.83, "HSE06, relaxed": -0.35}, "of_which_the_images'_correction_in_r²SCAN_eV": 0.1, "to_add_for_a_free_energy_eV": {"against": "1 bar of Cl₂", "100 °C": 0.34}}], "note_on_the_runs": "A run of rough relaxations has up to four, with the time of all and the steps of the longest.", "run_times": ["rough r²SCAN relaxations of a search, in our DFT code, 15 runs (168 to 169 atoms): 51 to 1,816 s each on 4 vCPUs (AMD EPYC, Intel Xeon).", "relaxations with a learned potential, and not DFT (169 atoms): 7 s on one shared H100.", "r²SCAN relaxation and single point, in our DFT code, 2 runs (168 to 169 atoms): 209 to 214 s each on 8 vCPUs (AMD EPYC).", "single points in HSE06, DD-PBE0, HISS, with the search for lower states, in our DFT code (169 atoms): 70 s on one H100.", "HSE06 relaxation and single point, in our DFT code (169 atoms): 24 s on one H100.", "r²SCAN force constants by finite differences, in our DFT code, 2 runs (168 to 169 atoms): 178 to 224 s each on 8 vCPUs (AMD EPYC).", "the molecule Cl₂ in each method, with its modes, in our DFT code (2 atoms): 143 s on 8 vCPUs (AMD EPYC).", "single points in HSE06, DD-PBE0, HISS, with the search for lower states, in our DFT code (168 atoms): 60 s on one H200.", "HSE06 relaxation and single point, in our DFT code (168 atoms): 20 s on one H200.", "single points in r²SCAN, HSE06, DD-PBE0, HISS, with the search for lower states, in our DFT code (168 atoms): 117 s on one H200.", "single points in HSE06, with the search for lower states, in our DFT code (168 atoms): 53 s on one H200."]}